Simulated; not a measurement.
{"formula": "SrCuAg", "space_group": "I-4m2", "property": "relaxed structure and formation energy", "method": {"name": "r²SCAN", "program": "dft", "known_error": "On alloys and other crystals with few anions or none in our tests, it missed measured formation enthalpies by 0.05 eV per atom and volumes by 1.5% on average. Its competing phases and elements may have used any of our builds. Put on one zero, their energies agreed within 0.13 meV per atom in nine of ten, but about one magnetic run in fifty ended in another state."}, "notes": ["A learned potential took the relaxation's first steps, and DFT finished it. No distortion of lower symmetry was looked for, except any that an order of spins or orbitals brings, so the crystal may be unstable against one.", "The hull is built from a list of measured and predicted phases of these elements, in the same method. Most of those were relaxed by a learned potential and then loosely by DFT, which in a few left the potential's cell as it was.", "In our tests the cohesive energies of 22 transition metals missed by 0.4 eV per atom on average, and a compound carries its elements' errors in proportion.", "The states at the Fermi level are averaged over about 0.1 eV.", "A label such as Sr1 counts that element's sites, in the structure's order.", "The formation energy is relative to fcc Sr (ferromagnetic in r²SCAN, unlike the real metal; the moments lower that metal by about 8 meV per Sr atom), fcc Cu and fcc Ag.", "Our list of phases has no other structure of this formula, so none was compared."], "structure": {"cell": {"a": 4.335, "c": 15.768}, "sites": [["Sr", "2a", 0, 0, 0], ["Sr", "2c", 0, 0.5, 0.25], ["Cu", "4e", 0, 0, 0.4246], ["Ag", "4f", 0, 0.5, 0.6627]], "relaxed_in": "r²SCAN", "before_relaxation": {"source": "a calculated one from the Alexandria database", "space_group": "I-4m2", "cell": {"a": 4.371, "c": 16.017}, "sites": [["Sr", "2a", 0, 0, 0], ["Sr", "2c", 0, 0.5, 0.25], ["Cu", "4e", 0, 0, 0.4249], ["Ag", "4f", 0, 0.5, 0.663]]}}, "values": {"formation_energy_eV_per_atom": -0.132, "energy_above_hull_meV_per_atom": 64, "cohesive_energy_eV_per_atom": 2.99, "band_gap_eV": 0.0, "states_at_fermi_level_per_eV_per_atom": 0.4, "unenhanced_sommerfeld_coefficient_mJ_per_K2_per_mol_of_atoms": 0.94, "density_g_per_cm3": 5.81, "volume_Å3_per_atom": 24.69, "magnetic_order": "none", "dimensions_of_bonding": 3, "is_polar": false, "nearest_neighbours_Å": {"Cu–Cu": 2.38, "Cu–Ag": 2.57, "Sr–Cu": 3.29, "Sr–Ag": 3.36}, "neighbours": {"Sr1": "8 Cu at 3.29 Å and 4 Ag at 3.36 Å", "Sr2": "8 Ag at 3.36 Å and 4 Cu at 3.50 Å", "Cu": "1 Cu at 2.38 Å, 2 Ag at 2.57 Å and 6 Sr (4 at 3.29 and 2 at 3.50 Å)", "Ag": "2 Cu at 2.57 Å, 1 Ag at 2.75 Å and 6 Sr at 3.36 Å"}, "lowest_mixture_of_other_formulas": [{"formula": "SrAg", "space_group": "Pnma", "share_of_atoms": 0.564, "formation_energy_eV_per_atom": -0.289, "structure_is_from": "the Materials Project"}, {"formula": "SrCu13", "space_group": "Fm-3c", "share_of_atoms": 0.359, "formation_energy_eV_per_atom": -0.031, "structure_is_by_analogy": true}, {"formula": "SrAg2", "space_group": "Imma", "share_of_atoms": 0.077, "formation_energy_eV_per_atom": -0.287, "structure_is_from": "the Materials Project"}], "energy_above_that_mixture_meV_per_atom": 64}, "notes_on_the_results": {"notes": ["No lower state came from starting with parallel spins."]}, "run_times": {"relaxation_and_ground_state": ["The learned potential PET-MAD, first guess at the structure, which DFT may not use (6 atoms): 11 s on 4 vCPUs (AMD EPYC).", "r²SCAN single point, 5 runs (6 atoms): from 7 s (243 k-points, light settings) to 23 s (243 k-points, spin-polarised, light settings) on 4 vCPUs (Intel Xeon), summing to 71 s.", "r²SCAN relaxation (6 atoms, 243 k-points, 5 steps): 31 s on 4 vCPUs (Intel Xeon).", "r²SCAN single point with band energies (6 atoms, 400 k-points, bands at 172 k-points): 34 s on 4 vCPUs (Intel Xeon).", "Together these used 9.8 vCPU-minutes."]}}